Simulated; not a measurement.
{"formula": "Sr3NiRhO6", "space_group": "R-3c", "property": "effective masses", "method": {"name": "r²SCAN+U without spin–orbit coupling or phonons, as the bare bands' conductivity masses, averaged over each edge's carriers at 300 K", "program": "The DFT code and BoltzTraP2 26.3.1", "known_error": "Our tests don't cover masses that fail their checks, or that are from a gap under 0.1 eV."}, "notes": ["These masses can depend strongly on the U, and with the same U two codes differed by a quarter in one of our tests. Real carriers in such a crystal may hop as small polarons, which are left out.", "The remaining notes are on the crystal's structure and ground state.", "r²SCAN+U can choose the wrong magnetic order, or give one to a crystal that really has none."], "caution": "Some of these results are doubtful; see the notes after them.", "values": {"electron_mass_mₑ": null, "hole_mass_mₑ": null}, "structure": {"cell": {"a": 9.593, "c": 11.057}, "sites": [["Sr", "18e", 0.3657, 0, 0.25], ["Ni", "6a", 0, 0, 0.25], ["Rh", "6b", 0, 0, 0], ["O", "36f", 0.0259, 0.174, 0.3863]], "relaxed_in": "r²SCAN+U (U = 2.4 eV on Ni)", "starting_structure": "a calculated one from the Materials Project"}, "ground_state": {"method": "r²SCAN+U", "program": "dft", "energy_above_hull_meV_per_atom": 3, "magnetic_order": "ferrimagnetic"}, "notes_on_the_results": {"notes": ["Carrier masses, by BoltzTraP2 on the DFT code's bands in r²SCAN+U without spin–orbit coupling, whose gap is 0.08 eV. They are averaged over the carriers in all of a band edge's valleys at 300 K, with one relaxation time, and over magnetic domains. Below, k is in the reciprocal axes of the conventional cell. The figures in these notes are only a guide, and aren't given as values.", "Electrons, whose edge lies at a point near k = (0.15, 0, 0.57): 9.86 mₑ in the ab plane and 2.76 along c, with a harmonic mean of 5.31. Their density-of-states mass, that of one band with both spins which would hold as many carriers as all their valleys do, is 4.24 mₑ. At the edge's own wavevector, the next band of its spin lies 0.13 eV higher. Among the states within 0.1 eV of the edge, that vertical distance falls to zero. The other spin's edge lies about 2.37 eV higher.", "Holes, whose edge lies at a point near k = (0.39, 0.61, 0.11): 6.09 mₑ in the ab plane and 2.49 along c, with a harmonic mean of 4.11. Their density-of-states mass, that of one band with both spins which would hold as many carriers as all their valleys do, is 3.66 mₑ. At the edge's own wavevector, the next band of its spin lies 0.19 eV lower. Among the states within 0.1 eV of the edge, that vertical distance falls to about 0.11 eV. The other spin's edge lies about 0.26 eV lower.", "With a gap under 0.1 eV the masses are unsure, since a slight error in the levels could close it, or change a light mass greatly.", "The remaining notes are on the crystal's structure and ground state.", "A distortion to a lower symmetry strains the crystal by up to 0.8% and shifts atoms by up to 0.04 Å, which is averaged out in the structure that is given.", "The crystal has moments on Rh, which has no U, and in our tests on such compounds so narrow a gap in r²SCAN+U was typically a seventh of HSE06's.", "The ground state leaves out spin–orbit coupling, which is strong on Rh, and can change or remove the moments, and with them the order and any gap."]}, "run_times": {"this_property": ["r²SCAN+U single point with band energies, 6 runs (22 atoms, 320 k-points, spin-polarised): from 38 s (bands at 2 k-points) to 92 s (bands at 320 k-points) on 16 vCPUs (AMD EPYC), summing to 6.8 min.", "BoltzTraP2, band interpolation and Boltzmann transport (22 atoms, 8 bands, 572 irreducible k-points): 6 s on 4 vCPUs (AMD EPYC).", "Together these used 1.8 vCPU-hours."]}}